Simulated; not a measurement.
{"formula": "ScCrN2", "space_group": "R-3m", "property": "band gap", "method": {"name": "HSE06, without phonons or spin–orbit coupling", "program": "dft", "known_error": "In our tests on 44 magnetic insulators of 3d metals, HSE06 missed the measured gap, mostly an edge of absorption, by 0.7 eV on average, and was usually too wide."}, "notes": ["Whether the gap is direct is judged in the zone of the magnetic cell, which is 4 times as large as the crystal's primitive cell and folds its bands.", "HSE06 can open a false gap in a magnetic chalcogenide, pnictide or intermetallic compound of V, Cr, Fe, Co or Ni that is really a metal, or make a real gap far too wide: in one of our tests three times the measured one.", "The remaining notes are on the crystal's structure and ground state.", "r²SCAN can choose the wrong magnetic order, or give one to a crystal that really has none."], "caution": "The crystal's structure or ground state is in some doubt; see the notes after the results.", "structure": {"cell": {"a": 3.064, "c": 14.709}, "sites": [["Sc", "3a", 0, 0, 0], ["Cr", "3b", 0, 0, 0.5], ["N", "6c", 0, 0, 0.2449]], "relaxed_in": "r²SCAN", "starting_structure": "a calculated one from the Alexandria database"}, "values": {"band_gap_eV": 2.47, "gap_type": "indirect", "least_direct_gap_eV": 2.51}, "ground_state": {"method": "r²SCAN", "program": "dft", "energy_above_hull_meV_per_atom": 0, "band_gap_eV": 1.38, "magnetic_order": "antiferromagnetic"}, "notes_on_the_results": {"notes": ["The remaining notes are on the crystal's structure and ground state.", "A non-collinear magnetic order, of which none was calculated, is likely to be lower.", "In its magnetic order, a distortion shifts atoms by up to 0.04 Å, which is averaged out in the structure that is given."]}, "run_times": {"this_property": ["HSE06 single point with band energies (16 atoms, 48 k-points, bands at 9 k-points, spin-polarised): 40 s on 16 vCPUs (AMD EPYC)."]}}